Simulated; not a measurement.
{"formula": "SbI3", "space_group": "R-3", "property": "point defect", "of": {"defect": "Cr on Sb's site"}, "method": {"name": "HSE06 supercell at one k-point, with the atoms held where r²SCAN+rVV10 left them after a search in PBEsol, and corrected for its size", "program": "VASP 6.6.1, with our DFT code for the band gap and the permittivities, and pydefect 0.10.1 for the correction", "known_error": "Twelve levels of V to Ni in five semiconductors, none an oxide or halide, lay 0.2 eV too near the valence band on average and up to 0.75."}, "notes": ["Charges from +3 to −3 were calculated, in a supercell of 48 atoms whose images lie 13.3 Å apart. There, at one mean-value k-point, away from Γ, VASP relaxed 46 defect structures with PBEsol, and then, with r²SCAN+rVV10, the best at each charge that the defect held. A relaxation stops, often at its first step in the second functional, once it is predicted to gain under 4 meV more in the first or 8 meV in the second, and that gain is counted. One that runs out of steps may have up to 50 meV left. The size correction (after Kumagai and Oba) uses a static permittivity of 7 to 22 by axis.", "Only the nearest neighbours are listed, so longer bonds may be left out.", "The remaining notes are on the crystal's structure and ground state.", "The gap of a halide in r²SCAN+rVV10 is typically 25 to 35% too narrow, by our tests.", "With spin–orbit coupling a gap in r²SCAN+rVV10 is usually too narrow, so it needn't be nearer the real one than the gap without."], "caution": "Some of these results are doubtful; see the notes after them.", "values": {"host_band_gap_eV": 2.61, "stable_charges": [0, -1, -2, -3], "transition_levels": [{"charges": "0/-1", "above_valence_band_eV": 1.13, "below_conduction_band_eV": 1.49}, {"charges": "-1/-2", "above_valence_band_eV": 2.37, "below_conduction_band_eV": 0.24}, {"charges": "-2/-3", "above_valence_band_eV": 2.45, "below_conduction_band_eV": 0.17}]}, "structure": {"cell": {"a": 7.424, "c": 20.703}, "sites": [["Sb", "6c", 0, 0, 0.1683], ["I", "18f", 0.0058, 0.3366, 0.919]], "relaxed_in": "r²SCAN+rVV10", "starting_structure": "a measured one from the Crystallography Open Database"}, "ground_state": {"method": "r²SCAN+rVV10", "program": "our DFT code", "energy_above_hull_meV_per_atom": 0, "magnetic_order": "none"}, "notes_on_the_results": {"notes": ["VASP then ran HSE06 on five of the defect's structures and on the perfect cell, with the atoms held. Those are the states that were stable in r²SCAN or might become so, with any other spin that lay lowest in PBEsol but that neither of the two could hold, and the hybrid hasn't tested any other charge. The valence-band top is the perfect cell's highest level, moved by r²SCAN's step from its k-point to the true top, and the gap of 2.6 eV is HSE06's by our DFT code. These values leave out spin–orbit coupling, which narrows the ground state's gap by 0.41 eV.", "As the Fermi level rises through the gap, the defect's charge goes from 0 to −1, then −2, then −3. (0/−1) lies 1.13 eV above the valence-band top and 1.49 eV below the conduction-band bottom. (−1/−2) lies 2.37 eV above the valence-band top and 0.24 eV below the conduction-band bottom. (−2/−3) lies 2.45 eV above the valence-band top and 0.17 eV below the conduction-band bottom. No positive state was found to be stable in the gap.", "Counting from the valence-band top, the study from r²SCAN+rVV10's energies, in the same gap, has (0/−1) at 1.44 eV; (−1/−2) at 2.36 eV.", "At a charge of 0, with three unpaired electrons and 89% of the atoms' spin on one Cr, it has 6 I at 2.74 to 2.78 Å, where Sb had 6 I at 3.00 to 3.07 Å. At a charge of −1, with four unpaired electrons and 95% of the atoms' spin on one Cr, it has 6 I at 2.75 to 3.14 Å, where Sb had 6 I at 3.00 to 3.07 Å. At a charge of −2, with five unpaired electrons and 81% of the atoms' spin on one Cr, it has 6 I at 2.75 to 3.13 Å, where Sb had 6 I at 3.00 to 3.07 Å. At a charge of −3, with four unpaired electrons and 84% of the atoms' spin on one Cr, it has 6 I at 2.72 to 3.01 Å, where Sb had 6 I at 3.00 to 3.07 Å.", "In HSE06 some of the charge is in a band at a charge of +3, so that state is left out.", "At a charge of −1, −2 and −3 at least one starting structure didn't settle, or rearranged the whole cell, and is left out. Where Cr has a partly filled d or f shell, its levels are less sure, since its structures and spins come from semilocal functionals, and a hybrid too can misplace such a shell. That near the conduction-band bottom, and at so high a charge, (−1/−2) and (−2/−3) may not lie in the gap at all, given the error of the correction for the cell's size.", "In r²SCAN another spin lay about as low at a charge of −2. The hybrid may not have been run with that spin, so such a charge may be more stable than it seems here.", "The charge −2 is stable by only 0.04 eV, which is within this method's error, so it may not be stable at all. In the study in r²SCAN, the last electron at a charge of −2 and −3 is bound hardly more deeply, if at all, than one that traps itself in the perfect crystal, which gains 0.41 eV with its self-interaction avoided. So it may belong or pass to the host, and those charges may not be stable. HSE06 often makes so wide a gap too narrow, by a few tenths of an eV or, in the widest, by over 2 eV, so levels may lie further from one edge or both than is given, and one just inside the true gap may be missed."]}, "run_times": {"this_property": ["Our DFT code, r²SCAN single point, 2 runs (8 atoms): 9 s (3×3×3 k-mesh) and 13 s (5×5×5 k-mesh) on 4 vCPUs (AMD EPYC).", "Our DFT code, r²SCAN single point with band energies, 3 runs (8 atoms, 3×3×3 k-mesh): from 11 s (bands at 15 k-points) to 17 s (bands at 51 k-points) on 4 vCPUs (AMD EPYC), summing to 43 s.", "Our DFT code, HSE06 single point with band energies (8 atoms, 3×3×3 k-mesh, bands at 6 k-points): 50 s on 16 vCPUs (AMD EPYC).", "Our DFT code, r²SCAN single point with band energies (8 atoms, 4×4×4 k-mesh, bands at 4 k-points): 12 s on 4 vCPUs (AMD EPYC).", "Our DFT code, r²SCAN DFPT Γ-point phonons, permittivity and Born charges with their ground state (8 atoms, 4×4×4 k-mesh, further k-points of its own for the field's response): 23 s on 16 vCPUs (AMD EPYC).", "pydefect, finite-size charge corrections, 47 runs: 2 to 3 s each on 4 vCPUs, summing to 1.8 min.", "Its runs, timed or not, include those on the perfect crystal, and the semilocal search for the defect's structures."]}}